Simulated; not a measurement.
{"material": "P4/mmm TaRu(101) on I4₁md NbP(001)", "family": "joints between two conductors", "design": {"substrate": "NbP", "film": "TaRu", "fit": 1}, "method": "One abrupt interface between two stoichiometric slabs in vacuum, at 0 K, with the film strained to the substrate. Indices are on the axes of each space group's standard setting. Each crystal was relaxed beforehand in r²SCAN+rVV10 in VASP. The learned potential PET-MAD ranked its faces and endings, and with D3 chose the arrangement, and but for magnetic metals and some other magnets set the film's thinning and inner displacements and each slab's far face, which DFT holds as they are. On earlier builds of our DFT code (PAW, 480 eV, dipole correction), r²SCAN+rVV10 first relaxed up to 6 Å on each side of the interface, and the same atoms of each slab alone, for up to three pairs of endings. The reported pair is the one that then had the highest work of separation less the cost of its two cuts, which is the potential's less what the bare slabs gain in DFT. The (001) of NbP is cut with its metal outermost. Wherever its bare slab's outer plane isn't yet wholly of P, the method starts that slab again with its outer bilayer slid and turned over, so that each Nb lies over an atom of P in the next bilayer, and each P over one of Nb. The film is then joined to the substrate again. PET-MAD, with D3, tries 48 placings of the two relaxed slabs as rigid bodies, and r²SCAN+rVV10 relaxes the best. That cell ends 0.44 J/m² below the first, so it's reported, and its positions from the learned potential are that placing's. In the reported joined cell, NbP's outer plane is wholly of P. The other bare slab is the search's own, and may not be its lowest.", "check_against_measurements": {"summary": "The works were compared with published values for 30 pairs. The 6 pairs of solid elements, whose values rest on estimated surface energies, were 0.27 J/m² off (root mean square), but the 24 of a metal on a carbide, nitride or boride, mostly measured as liquid drops and then raised by 28% (the median by which the solid metals' calculated surface energies exceed their liquids' measured surface tensions), were 1.3 J/m² too high on average, and their differences hardly beat predicting none (1.15 against 1.26 J/m²). The work functions of 41 faces, nearly all of elements, were 0.31 eV off, and 0.11 eV too low on average. Works between other compounds, and the distance, are unchecked. About a fifth of the library was added after this comparison: most of its magnets, ordered alloys and semimetals, every crystal of over 24 atoms, and those with Pr, Nd or a noble gas.", "properties": {"work of separation": {"bar": "missed, with an error in a change of 1.18 J/m², against a bar of 0.45 and 1.44 for predicting no change", "least_change_taken_as_resolved": "1.45 J/m²"}, "contact potential": {"bar": "missed, with an error in a change of 0.41 eV, against a bar of 0.30 and 0.82 for predicting no change", "least_change_taken_as_resolved": "0.45 eV"}}}, "warnings": ["Nothing tests how far the two crystals would react in time, or whether this interface could be grown. Other faces, endings or oxygen contents can give very different values."], "caution": "Some of these results are doubtful; see the notes after them.", "substrate": {"formula": "NbP", "space_group": "I4_1md", "lattice_lengths_A": [3.334, 3.334, 11.399], "face": "(001)", "cells_in_the_ending": 1, "outer_planes_before_relaxing": "Nb, P at 0.9 Å, Nb at 2.8 Å", "on_the_relaxed_bare_face": "each element's outermost atom lies at a depth of 0.0 Å for P and 0.8 Å for Nb", "bare_work_function_eV": 4.57}, "film": {"formula": "TaRu", "space_group": "P4/mmm", "lattice_lengths_A": [3.042, 3.042, 3.378], "face": "(101)", "cells_in_the_ending": 1, "outer_planes_before_relaxing": "TaRu, TaRu at 2.3 Å", "on_the_relaxed_bare_face": "each element's outermost atom lies at a depth of 0.0 Å for Ta and 0.2 Å for Ru", "note": "The lattice lengths are the unstrained crystal's, and the bare levels the strained film's.", "bare_work_function_eV": 4.69}, "fit": "5 cells of TaRu(101) on 6 of NbP(001), with [12-1] along [2-10], in 66.7 Å² and 120 atoms; the film is strained by −1.6% and −2.0% in the plane and +2.1% along its normal", "values": {"work_of_separation_J_per_m2": 3.34, "shortest_distance_across_A": 2.35, "contact_potential_eV": 0.12}, "standard_errors": {}, "definitions": {"work_of_separation_J_per_m2": "The energy to part the interface into two relaxed slabs, with the film still strained.", "shortest_distance_across_A": "The shortest distance between an atom of the substrate and one of the film.", "contact_potential_eV": "The film's work function less the substrate's, on the bare faces that join."}, "search": ["the learned potential PET-MAD, with D3's dispersion, relaxed 32 placings, and has a work of separation of 4.80 J/m² for the first joined cell, against its own bare slabs", "NbP ends, before relaxing and in one cell of its face, in Nb, P at 0.9 Å, Nb at 2.8 Å", "TaRu ends, before relaxing and in one cell of its face, in TaRu, TaRu at 2.3 Å"], "other_endings": [], "bonding": "shortest distance across 2.35 Å (Ru–P, the film's atom first); contacts within 1.17 times their covalent radii and 0.7 Å of both atoms' shortest: Ru–P 9.0 per nm² at 2.35–2.64 Å, Ta–P 13.5 per nm² at 2.39–2.75 Å, Ta–Nb 6.0 per nm² at 2.99–3.04 Å, Ru–Nb 4.5 per nm² at 3.04–3.24 Å", "structure": {"cell_A": [[3.334, 6.669, 0.0], [-6.669, 6.669, 0.0], [0.0, 0.0, 40.32]], "symbols": "P Nb P Nb P Nb P Nb P Nb P Nb P Nb P Nb P Nb P Nb P Nb P Nb P Nb P Nb P Nb P Nb P Nb P Nb P Nb P Nb P Nb P Nb P Nb P Nb P Nb P Nb P Nb P Nb P Nb P Nb Ta Ru Ta Ru Ta Ru Ta Ru Ta Ru Ta Ru Ta Ru Ta Ru Ta Ru Ta Ru Ta Ru Ta Ru Ta Ru Ta Ru Ta Ru Ta Ru Ta Ru Ta Ru Ta Ru Ta Ru Ta Ru Ta Ru Ta Ru Ta Ru Ta Ru Ta Ru Ta Ru Ta Ru Ta Ru Ta Ru", "substrate_atoms": 60, "positions_from_the_learned_potential_A": [[-1.67, 4.99, 7.26], [0.0, 6.66, 8.15], [-3.33, 4.99, 10.08], [-1.67, 6.66, 11.05], [-0.0, 10.0, 12.94], [-1.67, 5.0, 13.88], [-1.67, 3.33, 15.78], [-0.0, 5.0, 16.65], [0.0, 1.67, 19.35], [-1.67, 3.33, 18.51], [-1.67, 8.33, 7.26], [0.0, 9.99, 8.15], [-3.33, 8.33, 10.08], [-1.67, 10.0, 11.05], [-3.33, 6.67, 12.94], [-1.67, 8.34, 13.88], [-1.67, 6.67, 15.78], [-0.0, 8.34, 16.65], [0.0, 5.0, 19.35], [1.67, 3.33, 18.51], [-1.67, 11.66, 7.26], [-3.33, 6.66, 8.15], [-3.33, 11.66, 10.08], [-5.0, 6.66, 11.05], [-3.33, 10.0, 12.94], [-1.67, 11.67, 13.88], [-1.67, 10.0, 15.78], [-3.33, 5.0, 16.65], [-3.33, 8.34, 19.35], [1.67, 6.67, 18.51], [-5.0, 8.33, 7.26], [-3.33, 9.99, 8.15], [0.0, 1.66, 10.08], [-5.0, 10.0, 11.05], [-3.33, 13.34, 12.94], [-5.0, 8.34, 13.88], [-5.0, 6.67, 15.78], [-3.33, 8.34, 16.65], [-0.0, 8.34, 19.35], [-5.0, 6.67, 18.51], [1.67, 4.99, 7.26], [-3.33, 13.33, 8.15], [0.0, 4.99, 10.08], [1.67, 6.66, 11.05], [-0.0, 3.33, 12.94], [1.67, 5.0, 13.88], [1.67, 3.33, 15.78], [-3.33, 11.67, 16.65], [-3.33, 5.0, 19.35], [-1.67, 6.67, 18.51], [1.67, 8.33, 7.26], [0.0, 3.33, 8.15], [0.0, 8.33, 10.08], [-1.67, 3.33, 11.05], [-0.0, 6.67, 12.94], [-1.67, 1.67, 13.88], [1.67, 6.67, 15.78], [-0.0, 1.67, 16.65], [-3.33, 11.67, 19.35], [-1.67, 10.0, 18.51], [-4.98, 8.17, 33.06], [-5.31, 5.51, 32.81], [-3.97, 6.16, 30.73], [0.36, 0.83, 30.74], [-4.95, 8.1, 28.43], [-5.28, 5.44, 28.43], [-3.72, 5.67, 26.18], [-6.05, 6.98, 25.98], [-4.69, 7.61, 23.79], [-1.69, 11.61, 23.79], [-3.69, 5.62, 21.47], [-6.03, 6.95, 21.7], [-0.31, 5.5, 33.06], [-0.64, 2.84, 32.81], [0.69, 3.5, 30.73], [-1.64, 4.83, 30.74], [-0.28, 5.44, 28.43], [-0.61, 2.77, 28.43], [0.95, 3.0, 26.18], [-1.38, 4.31, 25.98], [-0.03, 4.95, 23.79], [-0.36, 2.28, 23.79], [0.97, 2.95, 21.47], [-1.37, 4.29, 21.7], [-2.31, 9.51, 33.06], [-2.64, 6.84, 32.81], [-1.31, 7.5, 30.73], [-3.64, 8.83, 30.74], [-2.28, 9.44, 28.43], [-2.61, 6.77, 28.43], [-1.05, 7.0, 26.18], [-3.38, 8.32, 25.98], [-2.03, 8.95, 23.79], [-2.36, 6.28, 23.79], [-1.03, 6.95, 21.47], [-3.37, 8.29, 21.7], [2.36, 6.84, 33.06], [2.02, 4.17, 32.81], [-3.31, 11.5, 30.73], [1.03, 6.17, 30.74], [2.39, 6.77, 28.43], [-4.61, 10.77, 28.43], [-3.05, 11.0, 26.18], [1.28, 5.65, 25.98], [2.64, 6.28, 23.79], [-4.36, 10.28, 23.79], [-3.03, 10.95, 21.47], [1.3, 5.62, 21.7], [-2.98, 4.17, 33.06], [0.02, 8.17, 32.81], [-1.97, 2.16, 30.73], [-0.98, 10.17, 30.74], [-2.95, 4.1, 28.43], [0.05, 8.1, 28.43], [1.61, 8.34, 26.18], [-0.72, 9.65, 25.98], [-2.69, 3.61, 23.79], [0.31, 7.61, 23.79], [1.64, 8.29, 21.47], [-0.7, 9.62, 21.7]], "relaxed_positions_A": [[-1.67, 4.99, 7.26], [0.0, 6.66, 8.15], [-3.33, 4.99, 10.08], [-1.67, 6.66, 11.05], [0.0, 10.0, 12.94], [-1.67, 5.0, 13.88], [-1.66, 3.33, 15.78], [-0.01, 5.01, 16.68], [-0.01, 1.64, 19.27], [-1.69, 3.27, 18.51], [-1.67, 8.33, 7.26], [0.0, 9.99, 8.15], [-3.33, 8.33, 10.08], [-1.67, 10.0, 11.05], [-3.33, 6.67, 12.94], [-1.67, 8.34, 13.88], [-1.66, 6.67, 15.79], [0.0, 8.33, 16.67], [-0.07, 4.84, 19.53], [1.71, 3.37, 18.54], [-1.67, 11.66, 7.26], [-3.33, 6.66, 8.15], [-3.33, 11.66, 10.08], [-5.0, 6.66, 11.05], [-3.33, 10.0, 12.94], [-1.67, 11.67, 13.88], [-1.67, 10.0, 15.79], [-3.33, 5.0, 16.58], [-3.35, 8.42, 19.52], [1.59, 6.61, 18.6], [-5.0, 8.33, 7.26], [-3.33, 9.99, 8.15], [0.0, 1.66, 10.08], [-5.0, 10.0, 11.05], [-3.33, 13.34, 12.94], [-5.0, 8.34, 13.88], [-5.01, 6.67, 15.78], [-3.33, 8.35, 16.67], [-0.0, 8.3, 19.56], [-4.98, 6.72, 18.49], [1.67, 4.99, 7.26], [-3.33, 13.33, 8.15], [0.0, 4.99, 10.08], [1.67, 6.66, 11.05], [0.0, 3.33, 12.94], [1.67, 5.0, 13.88], [1.66, 3.34, 15.79], [-3.34, 11.67, 16.67], [-3.32, 5.01, 19.07], [-1.68, 6.7, 18.62], [1.67, 8.33, 7.26], [0.0, 3.33, 8.15], [0.0, 8.33, 10.08], [-1.67, 3.33, 11.05], [0.0, 6.67, 12.94], [-1.67, 1.67, 13.88], [1.66, 6.67, 15.8], [-0.01, 1.67, 16.66], [-3.26, 11.81, 19.44], [-1.64, 10.0, 18.61], [-4.65, 7.67, 33.01], [-4.98, 5.01, 32.76], [-3.64, 5.66, 30.68], [0.69, 0.33, 30.7], [-4.62, 7.6, 28.38], [-4.95, 4.94, 28.38], [-3.39, 5.19, 26.11], [-5.74, 6.45, 25.91], [-4.42, 7.1, 23.76], [-1.38, 11.1, 23.77], [-3.31, 5.09, 21.46], [-5.62, 6.26, 21.63], [0.02, 5.0, 33.01], [-0.31, 2.34, 32.76], [1.03, 3.0, 30.68], [-1.31, 4.33, 30.7], [0.05, 4.94, 28.38], [-0.28, 2.27, 28.38], [1.23, 2.5, 26.12], [-1.04, 3.85, 25.96], [0.36, 4.49, 23.7], [-0.03, 1.8, 23.72], [1.27, 2.24, 21.29], [-1.02, 3.86, 21.66], [-1.98, 9.01, 33.01], [-2.31, 6.34, 32.76], [-0.97, 7.0, 30.68], [-3.31, 8.34, 30.7], [-1.95, 8.94, 28.38], [-2.28, 6.27, 28.38], [-0.69, 6.53, 26.15], [-3.07, 7.81, 25.95], [-1.71, 8.44, 23.83], [-2.02, 5.78, 23.79], [-0.51, 6.49, 21.42], [-2.93, 7.64, 21.7], [2.69, 6.34, 33.01], [2.36, 3.67, 32.76], [-2.97, 11.0, 30.68], [1.36, 5.67, 30.7], [2.72, 6.27, 28.38], [-4.28, 10.27, 28.38], [-2.79, 10.52, 26.1], [1.61, 5.15, 25.93], [2.88, 5.79, 23.65], [-4.04, 9.77, 23.7], [-2.71, 10.28, 21.38], [1.72, 4.92, 21.15], [-2.64, 3.67, 33.01], [0.35, 7.67, 32.76], [-1.64, 1.66, 30.68], [-0.64, 9.67, 30.7], [-2.61, 3.6, 28.38], [0.39, 7.6, 28.38], [1.95, 7.85, 26.15], [-0.41, 9.21, 25.99], [-2.32, 3.14, 23.82], [0.61, 7.18, 23.8], [2.0, 7.84, 21.33], [-0.4, 9.19, 21.72]], "largest_force_eV_per_A": 0.053}, "notes_on_the_results": {"warnings": ["The joined cell has rearranged, moving an atom of Nb in NbP by 2.0 Å, and another search could end elsewhere.", "Alone, the slab of NbP has rearranged, moving an atom of Nb by 2.0 Å, much as in the joined cell. Its bare levels are that slab's, and the work is measured against it.", "The new slab is one more start, and not a search of the face's reconstructions, and the second joined cell is one more placing. A lower joined cell would have a higher work, and could have another line-up and dipole. The comparison with measurements had each search's own bare slabs and joined cell, so it doesn't test a work that is found this way."]}, "run_times": ["structure search with the learned potential PET-MAD and D3 (120 atoms): 136 s on 16 vCPUs (Intel Xeon).", "r²SCAN+rVV10 relaxation of a slab in our DFT code, 3 runs (60 to 120 atoms): 41 to 410 s each on 16 vCPUs (AMD EPYC).", "r²SCAN+rVV10 single point of a slab in our DFT code (120 atoms): 143 s on 60 vCPUs (AMD EPYC).", "r²SCAN+rVV10 single point of a slab in our DFT code, 2 runs (60 atoms): 32 to 54 s each on 16 vCPUs (AMD EPYC).", "r²SCAN+rVV10 single point of a slab in our DFT code, 2 runs (120 atoms): 190 to 196 s each on 32 vCPUs (AMD EPYC).", "r²SCAN+rVV10 single point of a slab in our DFT code, 2 runs (60 atoms): 92 to 214 s each on 8 vCPUs (AMD EPYC, Intel Xeon).", "r²SCAN+rVV10 single point of a slab in our DFT code (60 atoms): 158 s on 16 vCPUs (Intel Xeon).", "r²SCAN+rVV10 relaxation of a slab in our DFT code (60 atoms): 100 s on 8 vCPUs (AMD EPYC).", "search of a film's placings with the learned potential PET-MAD and D3 (120 atoms): 75 s on 16 vCPUs (AMD EPYC).", "r²SCAN+rVV10 relaxation of a slab in our DFT code (120 atoms): 646 s on 16 vCPUs (AMD EPYC)."]}